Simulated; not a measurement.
{"material": "amorphous In₅₆Sn₂₀Mg₁₉Si₅ oxide", "nominal_atomic_percent": {"In": 22.13, "Mg": 7.51, "O": 60.47, "Si": 1.98, "Sn": 7.91}, "how_its_cells_were_made": "The learned potential PET-MAD-S 1.6 cooled 6 melts of about 100 atoms (starting temperature 3100 to 4300 K) at 68 to 94 K/ps, with its pressure corrected to DFT's, to 45% of their starting temperature, and then to 300 K in a few ps. VASP, in r²SCAN+rVV10 without spin, then relaxed each glass's atoms and volume at 0 K. Springs kept the hot anions from pairing. So fast a quench leaves more disorder than a real glass has, and the composition may really crystallise or unmix.", "cell": "Number 6 of 6. One cell's values scatter about the glass's.", "atoms_in_the_cell": {"In": 22, "Mg": 8, "O": 59, "Si": 2, "Sn": 7}, "structure": {"method": "A learned potential's quench, last relaxed in r²SCAN+rVV10 by our DFT code.", "cubic_cell_side_angstrom": 10.763, "positions_angstrom": {"In": [[7.92, 2.97, 1.14], [0.2, 5.4, 2.62], [10.73, 1.3, 9.9], [1.79, 10.49, 2.42], [9.87, 9.8, 4.69], [7.1, 0.93, 4.1], [8.8, 8.95, 9.37], [5.67, 3.28, 6.74], [8.36, 7.63, 2.46], [1.01, 9.61, 7.63], [10.52, 2.07, 2.92], [6.99, 9.07, 6.0], [3.34, 6.2, 2.08], [1.86, 7.93, 4.72], [4.95, 3.41, 3.82], [5.53, 3.86, 9.93], [2.82, 10.15, 10.13], [3.21, 6.6, 9.62], [4.17, 8.35, 7.24], [9.33, 1.26, 6.94], [0.32, 7.8, 0.46], [6.15, 0.68, 8.84]], "Mg": [[8.31, 5.76, 0.03], [6.7, 6.77, 7.97], [8.32, 10.63, 1.24], [2.68, 2.24, 8.35], [9.92, 7.25, 7.26], [0.18, 4.37, 5.79], [4.11, 0.28, 5.68], [5.72, 6.21, 4.56]], "O": [[7.46, 2.12, 7.83], [3.82, 10.28, 1.97], [0.8, 2.71, 4.73], [9.47, 3.78, 2.47], [1.82, 5.86, 5.42], [7.49, 7.28, 9.98], [9.99, 5.46, 4.46], [7.4, 6.07, 3.4], [1.24, 9.68, 0.56], [8.99, 3.32, 5.9], [1.36, 3.05, 9.98], [6.49, 0.2, 2.16], [3.42, 1.51, 10.61], [8.19, 8.68, 4.22], [1.27, 6.01, 10.16], [5.76, 7.37, 6.17], [10.05, 5.32, 7.44], [2.8, 9.33, 6.06], [1.78, 4.16, 7.44], [1.97, 4.39, 2.18], [6.88, 4.6, 0.53], [4.72, 5.27, 3.19], [9.29, 4.43, 9.8], [3.72, 4.61, 10.62], [0.14, 8.42, 6.1], [9.26, 1.48, 0.59], [8.15, 8.05, 7.45], [2.62, 8.59, 8.76], [10.6, 8.02, 9.03], [10.25, 2.69, 8.2], [3.38, 6.23, 7.54], [1.23, 1.61, 1.58], [4.87, 10.19, 10.31], [0.33, 0.47, 5.93], [4.05, 7.53, 0.57], [4.21, 2.5, 2.1], [1.44, 7.06, 2.26], [0.68, 9.19, 3.53], [5.41, 1.85, 5.16], [8.16, 0.08, 5.75], [3.85, 7.75, 3.7], [4.73, 2.53, 8.43], [6.55, 4.53, 5.32], [7.26, 10.06, 10.12], [9.8, 10.66, 8.5], [2.71, 1.59, 6.5], [5.15, 7.51, 8.92], [6.32, 1.97, 10.67], [1.64, 0.53, 8.8], [9.15, 0.56, 3.24], [6.73, 4.77, 8.2], [3.95, 4.24, 5.84], [9.25, 8.95, 0.97], [7.13, 2.89, 3.18], [5.43, 10.22, 7.28], [5.6, 10.04, 4.6], [2.45, 0.68, 4.18], [9.65, 6.36, 1.3], [6.38, 8.26, 1.77]], "Si": [[1.6, 1.41, 5.35], [2.79, 5.14, 6.52]], "Sn": [[8.23, 4.43, 4.19], [4.98, 0.96, 1.05], [5.87, 8.38, 10.57], [8.55, 3.89, 7.92], [2.6, 3.07, 0.87], [0.45, 4.58, 9.04], [5.07, 9.12, 2.97]]}}, "density": {"method": "The volume that VASP's r²SCAN+rVV10 gave after the learned potential's quench.", "known_error": "It was 4% from the measured density (root mean square) in 45 oxide glasses and dense films.", "g_per_cm3": 6.06}, "thermal_conductivity": {"method": "Calculated by the harmonic theory of Allen and Feldman, in r²SCAN+rVV10 without spin, by our plane-wave PAW DFT code. That relaxed the cell's atoms again at its volume, to 0.003 eV/Å, and found its force constants by perturbation theory, at 500 eV and Γ. They were interpolated to 4×4×4 wavevectors, with the long-ranged forces of the Born charges. A mode's diffusivity sums its couplings to the others by the heat flux, and we gave that sum's delta function a Gaussian's standard deviation of 1.1 meV, which is four spacings of the lower half of the modes. The modes have Bose–Einstein statistics, and the structure is frozen at every temperature. Anharmonicity, the long free paths of sound waves, any electrons' heat and a film's interfaces are left out.", "known_error": "It usually reads low, and it failed its check on films. For about 55 bulk oxide glasses at room temperature, it gave a median 0.8 of the measured value, and 0.65 to 1.1 for eight in ten. About a quarter of those were measured as diffusivities, which we multiplied by our own heat capacities. For 19 oxide and nitride films the median was 0.8 too, but that range was 0.5 to 1.6, and it predicted the changes between one laboratory's films no better than assuming none. In–Zn and In–Ga–Zn oxides read 0.45 to 0.75, and no oxide of Hf or Zr could be checked. Other temperatures are nearly unchecked, and the cold values can be much lower still, as Si₃N₄'s was at 100 K.", "cautions": ["Some of these results are doubtful; see the notes after them."], "at_300_k_w_per_m_k": 0.773, "along_x_y_and_z_at_300_k_w_per_m_k": [0.823, 0.767, 0.728], "by_temperature_w_per_m_k": {"100 K": 0.424, "150 K": 0.565, "200 K": 0.662, "250 K": 0.728, "300 K": 0.773, "400 K": 0.827, "500 K": 0.856, "600 K": 0.873}, "notes_on_the_results": {"cautions": ["In this cell, the Bragg reflections are near or over our limit for a glass, so there may be some crystalline order."]}}, "dielectric_response": {"method": "Perturbation theory in r²SCAN+rVV10 by our DFT code, on a shifted 2×2×2 mesh, with the ions' part from the harmonic modes at Γ. One soft mode can dominate that part in a cell.", "known_error": "These weren't themselves checked against measurements. In 356 oxide cells both constants were a median 2% above those of a method in VASP, whose static constant erred by about 25% against measured oxides. That one was 1.6 to 1.8 times too high for five of nine films with much La or Zr, and only 0.4 to 0.6 of the four highest measured constants, those of Nb₂O₅, SrTa₂O₆, LaLuO₃ and a bismuth borate.", "electronic_dielectric_constant": 4.04, "static_dielectric_constant": 14.5, "mean_born_charges_e": {"In": 3.22, "Mg": 2.11, "O": -2.06, "Si": 3.24, "Sn": 3.92}}, "run_times": ["r²SCAN+rVV10 relaxation, perturbation theory with a field and Allen–Feldman sums in our DFT code (98 atoms): 572 s on 16 vCPUs (AMD EPYC)."]}